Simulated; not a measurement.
{"material": "amorphous Hf₅₆Zr₁₉Ta₁₆Al₉ oxide", "family": "amorphous high-κ oxides", "design": {"base": "Hf", "second": "Ta", "second_percent": 16, "third": "Zr", "third_percent": 19, "fourth": "Al", "fourth_percent": 9, "nitrogen": 0}, "nominal_atomic_percent": {"Al": 2.97, "Hf": 18.45, "O": 67.05, "Ta": 5.27, "Zr": 6.26}, "method": "One cell of this glass, which learned potentials quenched from the melt and DFT then relaxed. One cell's values scatter about the glass's. Springs kept the hot anions from pairing. So fast a quench leaves more disorder than a real glass has, and the composition may really crystallise or unmix. VASP then calculated the cells in r²SCAN+rVV10 at one k-point, without spin. A cell counts as relaxed if no force is over 0.15 eV/Å. A learned potential proposes how the ions follow a strain or a field, and directions in which it slides are pinned. That can leave one cell's modulus a fifth too high. The moduli are Voigt's averages, an upper bound. Neighbours are counted within 1.32 times the cation's usual distance to its three nearest anions, and their means are over the cations. The mean bond length averages each kind of bond's median. The formation energy is from the elements' crystals and molecules, whose runs had their own cutoff and k-meshes, with no correction. The electrons' responses are plain r²SCAN's. The spectrum is of independent electrons on a finer mesh, with the empty bands raised by HSE06's shift. Tauc's line is fitted where α is 30,000 to 200,000 per cm, and no gap is given where it ends well below the cells' lowest transitions. The index is at 633 nm, from ε∞ in a finite field, with that spectrum's dispersion.", "check_against_measurements": {"summary": "Against measurements on dense films and bulk glasses of oxides and oxynitrides, this method's mean error, and its root-mean-square error in a change, were: density 1% low and 5% (45 cases); Young's modulus 18% low and 21% (29 cases); index 1% high and 3% (34 cases); dielectric constant κ 3% low and 37% (76 cases); Tauc gap 13% low and 23% (31 cases, and 1 with no value). Over amorphous materials of all sorts, they were 1% high and 2% for 50 bond lengths, and 1% high and 13% for 53 coordination numbers. No formation energy or thermal conductivity was compared.", "properties": {"density": {"bar": "met", "least_change_taken_as_resolved": "12%"}, "Young's modulus": {"bar": "missed, with an error in a change of 21% (23% among films), against a bar of 11% and 64% for predicting no change", "least_change_taken_as_resolved": "26%"}, "refractive index": {"bar": "missed, with an error in a change of 4.1% among films, against a bar of 3.5% and 19% for predicting no change", "least_change_taken_as_resolved": "7%"}, "dielectric constant κ": {"bar": "missed, with an error in a change of 37% (45% among films), against a bar of 15% and 90% for predicting no change", "least_change_taken_as_resolved": "57%"}, "Tauc gap": {"bar": "missed, with an error in a change of 23%, against a bar of 9% and 39% for predicting no change", "least_change_taken_as_resolved": "26%"}, "mean bond length": {"bar": "missed, with an error in a change of 2.7% among films, against a bar of 2% and 22% for predicting no change", "least_change_taken_as_resolved": "4%"}, "mean coordination number": {"bar": "missed, with an error in a change of 13% (15% among films), against a bar of 10% and 69% for predicting no change", "least_change_taken_as_resolved": "17%"}}}, "atoms_in_the_cell": {"Al": 2, "Hf": 19, "O": 68, "Ta": 6, "Zr": 6}, "density_g_per_cm3": 7.76, "youngs_modulus_gpa": 135.1, "mean_coordination": 6.061, "mean_bond_length_angstrom": 2.075, "formation_energy_ev_per_atom": -3.52, "bulk_modulus_gpa": 120.308, "shear_modulus_gpa": 51.453, "failures": [], "structure_from_the_learned_potential": {"cubic_cell_side_angstrom": 10.99, "positions_angstrom": {"Al": [[2.0, 6.141, 2.222], [7.535, 9.789, 3.549]], "Hf": [[1.541, 0.148, 7.158], [10.727, 5.218, 0.472], [5.476, 5.53, 2.023], [8.323, 6.926, 4.495], [7.508, 0.527, 0.782], [5.437, 4.671, 5.179], [6.498, 1.983, 3.489], [6.787, 6.311, 7.834], [7.617, 7.483, 1.207], [4.103, 8.065, 4.177], [2.093, 6.216, 9.704], [4.978, 9.523, 1.478], [1.781, 3.816, 6.47], [6.333, 2.319, 7.263], [10.963, 4.311, 4.178], [4.346, 4.494, 8.367], [1.458, 10.68, 0.518], [3.419, 3.504, 0.721], [1.781, 1.707, 3.564]], "O": [[2.493, 7.905, 8.872], [2.244, 4.888, 8.136], [0.835, 9.278, 6.405], [7.155, 6.462, 2.925], [3.098, 2.224, 2.181], [8.273, 1.808, 6.788], [10.328, 2.37, 9.085], [5.839, 0.297, 7.496], [7.048, 9.394, 0.558], [0.328, 8.389, 3.721], [3.078, 2.056, 10.293], [2.875, 7.863, 5.912], [8.668, 8.415, 2.867], [4.938, 9.311, 9.393], [6.033, 0.4, 10.258], [3.334, 10.478, 7.754], [1.146, 0.01, 2.556], [2.285, 6.977, 3.716], [10.969, 9.452, 0.821], [1.911, 0.911, 5.381], [0.888, 5.643, 5.615], [1.73, 2.206, 7.801], [7.522, 2.459, 1.143], [10.015, 8.647, 8.512], [8.268, 2.369, 4.083], [10.42, 0.437, 7.252], [9.3, 5.295, 4.194], [3.801, 4.265, 6.272], [4.714, 6.468, 7.842], [10.788, 3.219, 5.981], [6.238, 4.346, 7.077], [0.528, 1.449, 0.401], [10.033, 7.552, 5.737], [9.918, 10.659, 4.743], [8.117, 10.285, 7.612], [5.41, 7.459, 1.16], [7.169, 5.498, 0.755], [1.973, 3.574, 4.436], [4.869, 9.247, 5.747], [1.301, 3.938, 10.787], [0.045, 5.983, 9.524], [4.742, 2.473, 8.479], [7.587, 2.463, 9.127], [7.571, 7.592, 9.753], [5.963, 8.989, 3.26], [3.423, 5.175, 1.909], [10.843, 2.336, 3.524], [8.618, 0.062, 10.017], [8.529, 10.867, 2.423], [1.441, 0.221, 9.412], [4.808, 6.214, 3.97], [3.466, 9.123, 2.654], [6.817, 0.128, 4.676], [0.515, 5.098, 2.363], [1.473, 6.625, 0.612], [3.686, 5.089, 10.188], [6.421, 8.425, 7.555], [7.915, 8.969, 5.278], [5.717, 2.482, 5.333], [6.86, 6.256, 5.736], [9.14, 4.199, 10.81], [9.481, 6.902, 0.385], [5.895, 0.451, 2.089], [6.325, 4.901, 9.367], [3.5, 10.484, 0.271], [5.876, 3.925, 3.32], [8.782, 6.085, 7.973], [5.381, 3.749, 0.699]], "Ta": [[7.261, 3.871, 10.748], [1.048, 7.546, 5.245], [9.488, 7.124, 9.328], [1.14, 2.208, 9.782], [6.498, 10.03, 6.232], [9.008, 1.202, 8.524]], "Zr": [[10.433, 9.818, 2.71], [6.93, 9.568, 9.354], [4.0, 8.427, 7.709], [9.753, 9.427, 6.492], [9.7, 1.643, 5.21], [4.184, 0.417, 9.446]]}}, "structure_relaxed_by_dft": {"cubic_cell_side_angstrom": 10.968, "positions_angstrom": {"Al": [[1.993, 6.13, 2.228], [7.51, 9.769, 3.54]], "Hf": [[1.539, 0.149, 7.149], [10.695, 5.21, 0.492], [5.457, 5.522, 2.016], [8.301, 6.912, 4.478], [7.505, 0.526, 0.775], [5.423, 4.667, 5.162], [6.493, 1.989, 3.458], [6.777, 6.295, 7.82], [7.593, 7.468, 1.207], [4.109, 8.069, 4.161], [2.086, 6.192, 9.706], [4.954, 9.518, 1.45], [1.777, 3.814, 6.457], [6.32, 2.315, 7.227], [10.931, 4.291, 4.171], [4.335, 4.481, 8.357], [1.44, 10.665, 0.497], [3.408, 3.488, 0.723], [1.798, 1.688, 3.558]], "O": [[2.475, 7.882, 8.852], [2.227, 4.86, 8.139], [0.841, 9.258, 6.383], [7.129, 6.452, 2.92], [3.133, 2.201, 2.195], [8.252, 1.816, 6.772], [10.302, 2.392, 9.059], [5.831, 0.297, 7.508], [7.042, 9.38, 0.557], [0.323, 8.358, 3.695], [3.071, 2.056, 10.269], [2.88, 7.837, 5.913], [8.647, 8.398, 2.858], [4.943, 9.286, 9.384], [6.024, 0.401, 10.256], [3.325, 10.453, 7.749], [1.142, 0.014, 2.53], [2.294, 6.966, 3.715], [10.922, 9.443, 0.802], [1.945, 0.874, 5.358], [0.885, 5.624, 5.601], [1.738, 2.191, 7.775], [7.499, 2.451, 1.186], [9.996, 8.63, 8.489], [8.252, 2.39, 4.088], [10.405, 0.446, 7.219], [9.271, 5.277, 4.177], [3.788, 4.265, 6.267], [4.71, 6.457, 7.835], [10.764, 3.205, 5.978], [6.213, 4.335, 7.071], [0.532, 1.472, 0.402], [10.013, 7.531, 5.719], [9.896, 10.623, 4.728], [8.114, 10.286, 7.587], [5.391, 7.445, 1.149], [7.149, 5.485, 0.76], [1.965, 3.557, 4.422], [4.853, 9.238, 5.739], [1.31, 3.948, 10.776], [0.044, 5.962, 9.524], [4.735, 2.464, 8.463], [7.559, 2.454, 9.12], [7.553, 7.571, 9.738], [5.946, 8.959, 3.246], [3.405, 5.151, 1.915], [10.827, 2.316, 3.522], [8.611, 0.06, 9.997], [8.506, 10.85, 2.426], [1.406, 0.234, 9.38], [4.797, 6.207, 3.964], [3.446, 9.113, 2.631], [6.801, 0.136, 4.658], [0.515, 5.092, 2.371], [1.474, 6.628, 0.625], [3.689, 5.079, 10.181], [6.438, 8.408, 7.528], [7.892, 8.95, 5.262], [5.691, 2.486, 5.312], [6.852, 6.238, 5.726], [9.119, 4.178, 10.807], [9.451, 6.881, 0.396], [5.883, 0.432, 2.077], [6.314, 4.892, 9.353], [3.481, 10.471, 0.244], [5.878, 3.931, 3.306], [8.768, 6.057, 7.957], [5.37, 3.721, 0.685]], "Ta": [[7.234, 3.853, 10.735], [1.056, 7.528, 5.23], [9.467, 7.104, 9.313], [1.136, 2.23, 9.75], [6.487, 10.012, 6.221], [8.991, 1.206, 8.5]], "Zr": [[10.406, 9.798, 2.702], [6.925, 9.553, 9.338], [3.985, 8.403, 7.704], [9.739, 9.402, 6.474], [9.684, 1.631, 5.195], [4.194, 0.436, 9.406]]}}, "run_times": ["melt and quench on the learned potential PET-MAD-S 1.6 (with VASP's single points, to correct its pressure), 6 runs (97 to 101 atoms): 5,547 to 7,593 s each on 4 vCPUs (AMD EPYC).", "r²SCAN+rVV10 relaxation in VASP, 6 runs (97 to 101 atoms): 370 to 2,360 s each on 16 vCPUs (AMD EPYC).", "r²SCAN response to a field in VASP, 4 runs (97 atoms): 1,478 to 2,136 s each on 16 vCPUs (AMD EPYC).", "r²SCAN+rVV10 force constants in VASP, 4 runs (97 atoms): 531 to 722 s each on 16 vCPUs (AMD EPYC, Intel Xeon).", "r²SCAN+rVV10 elastic constants in VASP, 6 runs (97 to 101 atoms): 627 to 1,049 s each on 16 vCPUs (AMD EPYC).", "HSE06 levels in VASP, 4 runs (97 atoms): 198 to 261 s each on 16 vCPUs (AMD EPYC, Intel Xeon).", "r²SCAN optical spectrum in VASP, 4 runs (97 atoms): 530 to 1,289 s each on 16 vCPUs (AMD EPYC)."]}